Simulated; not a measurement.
{"formula": "Rb2Zn3S4", "space_group": "Ibam", "property": "Seebeck coefficient against doping and temperature", "of": {"carriers": "electrons"}, "method": {"name": "Boltzmann equation at a constant relaxation time, on r²SCAN's bands with spin–orbit coupling", "program": "The DFT code and BoltzTraP2 26.3.1", "known_error": "In our only tests with gaps over 1 eV in r²SCAN, on three oxides and TiCoSb, whose gaps reach 2.2 eV, it fell short of all 14 measured coefficients, typically by a third. Our checks add no k-points between the lines that a note describes, so a value can occasionally be off by several times what they show, above all where many bands cross near an edge, as in a supercell."}, "notes": ["Each mass is that of one parabolic band with as many electrons and the same conductivity or Seebeck coefficient.", "The values without an axis are for grains of all orientations side by side.", "While one sign of carrier conducts, the coefficient depends on how the relaxation time changes with energy, and not on its length. The second set of values has scattering in proportion to the density of states, which in doped crystals missed measurements by more, nearly always falling short, and sometimes had the wrong sign.", "The highest power factor is sought among the dopings of 10¹⁷ to 10²¹ per cm³ that give the coefficient the carriers' own sign, and leave the Fermi level within 0.5 eV of the gap.", "Doping only moves the Fermi level in the static crystal's bands, which is crude at 10²¹ per cm³. Phonon drag and polarons are left out, and whether the crystal can be so doped or so heated isn't calculated.", "The remaining notes are on the crystal's structure and ground state.", "The gap in r²SCAN is typically 20 to 30% too narrow, by our tests."], "caution": "Some of these results are doubtful; see the notes after them.", "values": {"net_doping_per_cm3": [1e+18, 1e+19, 1e+20, 1e+21], "seebeck_coefficient_microvolt_per_K": {"300 K": [-326, -147, -40, null], "600 K": [-418, -226, -80, null], "900 K": [-473, -279, -115, null]}, "seebeck_coefficient_with_scattering_by_density_of_states_microvolt_per_K": {"300 K": [-280, -108, -18, null], "600 K": [-367, -179, -44, null], "900 K": [-418, -225, -67, null]}, "seebeck_coefficient_by_axis_microvolt_per_K": {"a": {"300 K": [-326, -146, -41, null], "600 K": [-417, -226, -80, null], "900 K": [-474, -280, -116, null]}, "b": {"300 K": [-327, -147, -40, null], "600 K": [-418, -226, -80, null], "900 K": [-474, -279, -115, null]}, "c": {"300 K": [-326, -147, -39, null], "600 K": [-418, -227, -79, null], "900 K": [-473, -279, -113, null]}}, "conductivity_over_relaxation_time_1e18_per_ohm_m_s": {"300 K": [0.1, 0.99, 8.6, null], "600 K": [0.096, 0.95, 8.5, null], "900 K": [0.092, 0.91, 8.3, null]}, "conductivity_over_relaxation_time_by_axis_1e18_per_ohm_m_s": {"a": {"300 K": [0.1, 1.0, 8.9, null], "600 K": [0.099, 0.97, 8.8, null], "900 K": [0.094, 0.93, 8.6, null]}, "b": {"300 K": [0.1, 0.98, 8.6, null], "600 K": [0.096, 0.94, 8.5, null], "900 K": [0.091, 0.9, 8.3, null]}, "c": {"300 K": [0.098, 0.96, 8.5, null], "600 K": [0.094, 0.92, 8.3, null], "900 K": [0.089, 0.88, 8.1, null]}}, "fermi_level_above_the_conduction_band_bottom_eV": {"300 K": [-0.03, 0.05, 0.26, null], "600 K": [-0.12, 0.01, 0.25, null], "900 K": [-0.23, -0.04, 0.23, null]}, "conductivity_mass_in_electron_masses": {"300 K": [0.28, 0.29, 0.33, null], "600 K": [0.29, 0.3, 0.33, null], "900 K": [0.31, 0.31, 0.34, null]}, "seebeck_mass_in_electron_masses": {"300 K": [0.27, 0.27, 0.29, null], "600 K": [0.28, 0.28, 0.3, null], "900 K": [0.29, 0.29, 0.31, null]}, "highest_power_factor_over_relaxation_time_1e10_W_per_m_K2_s": {"300 K": 2.1, "600 K": 5.9, "900 K": 11}, "doping_at_that_power_factor_per_cm3": {"300 K": 1e+19, "600 K": 4e+19, "900 K": 8e+19}, "seebeck_coefficient_at_that_power_factor_microvolt_per_K": {"300 K": -132, "600 K": -133, "900 K": -126}, "gap_of_these_bands_eV": 3.27}, "structure": {"cell": {"a": 5.747, "b": 11.108, "c": 13.54}, "sites": [["Rb", "8j", 0.2337, 0.379, 0], ["Zn", "4a", 0, 0, 0.25], ["Zn", "8g", 0, 0.2754, 0.25], ["S", "16k", 0.2218, 0.1326, 0.1517]], "relaxed_in": "r²SCAN", "starting_structure": "a calculated one from the Materials Project"}, "ground_state": {"method": "r²SCAN", "program": "dft", "energy_above_hull_meV_per_atom": 0, "magnetic_order": "none"}, "notes_on_the_results": {"notes": ["The bands have a gap of 3.27 eV, against a gap of 3.29 eV without spin–orbit coupling.", "Within 0.3 eV of their bottom, the conduction bands have minima at Γ (one valley).", "The sums count the calculated bands' states within 1.2 eV of the band edges, with BoltzTraP2's limit on the Fermi function's argument (fd._FD_XMAX) set to 60. For the second set, our script finds the mean squared velocity at each energy in bins of 0.005 meV, on up to eight randomly shifted k-meshes.", "BoltzTraP2 interpolated the bands from 1,536 k-points that symmetry leaves distinct, and misses further points near the edges by about 4 meV. The crystal's lattice planes lie up to 8.6 Å apart, so each k-point near a band edge was put on a line of 16 across the zone, at right angles to those planes. As a check, the sums were repeated with lines of half as many, with other random shifts. That changes the given tables of Seebeck coefficients and conductivities by 3% or less, with a coefficient's size taken as at least 86 μV/K and at most 500.", "A null Seebeck coefficient at one doping is where the Fermi level would lie over 0.5 eV beyond the gap, which wasn't calculated."]}, "run_times": {"this_property": ["r²SCAN+SOC single point with band energies, 3 runs (18 atoms, 24 k-points): from 38 s (bands at 30 k-points) to 2.3 min (bands at 108 k-points) on 16 vCPUs, summing to 3.7 min.", "r²SCAN+SOC single point with band energies, 6 runs (18 atoms, 24 k-points): from 2.3 min to 2.8 min (both of those: bands at 234 k-points) on 16 vCPUs (Intel Xeon), summing to 15 min.", "BoltzTraP2, band interpolation and Boltzmann transport, 2 runs (18 atoms, 16 bands): 18 s (752 irreducible k-points) and 30 s (1,536 irreducible k-points) on 4 vCPUs (AMD EPYC).", "BoltzTraP2, band interpolation and search for valleys (18 atoms, 16 bands, 137 irreducible k-points): 3 s on 4 vCPUs (AMD EPYC).", "Together these used 5.1 vCPU-hours."]}}